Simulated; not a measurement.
{"conductor": "CuAl2 (θ phase)", "boundary": "(321) twin boundary", "disorientation_deg": 44, "series": ["The resistance of grain boundaries in CuAl2 (θ phase): twins by 180° about the boundary's normal", "The resistance of the (321) twin boundary in θ phase conductors"], "method": "Landauer transmission at zero bias between two semi-infinite perfect crystals, from plane-wave PAW DFT in our DFT code, in r²SCAN, PBEsol and LAK (the meta-GGA of Lebeda, Aschebrock and Kümmel), all on one structure. The junction's potential comes from a slab of 186 atoms, with about 15 Å or more of each crystal, k-points that span 38 Å or more, a Gaussian smearing of 0.1 eV and no search for lower electronic states. The program then solved that slab again with Fermi–Dirac occupations at 300 K, on k-points that it chose for an error of 1% in the resistance (106 inequivalent ones in r²SCAN, where the table of runs counts the first run's). Each crystal's potential comes from a bulk run of its own. The plane waves fade out smoothly around 450 eV in r²SCAN, 360 eV in PBEsol and 570 eV in LAK. The conductance per area, G, is averaged over the electrons' energies at 300 K, with the atoms at rest, and is summed over 738 inequivalent k-points in r²SCAN, which the program refined. With G₁ and G₂ the perfect crystals' ballistic conductances, the specific resistance is 1/G − (1/G₁ + 1/G₂)/2, a formula that takes the arriving electrons' directions to be randomised. 1 fΩ m² is 10⁻¹⁵ Ω m².", "structure_found_by": "The clean boundary is flat, ordered and at 0 K. 3,022 trials on interatomic potentials, ranked by the learned potential PET-MAD, proposed its forms, at the crystal's own composition. r²SCAN relaxed the best in a periodic bicrystal, whose boundaries are about 13 Å apart, and this is the lowest that ended soundly, or the simplest that ties with it. It was then set between two perfect crystals at r²SCAN's lattice, which were held at the offset of that bicrystal's grains, and r²SCAN relaxed the 19 Å between them again, in a slab with about 7 Å or more of each.", "tests": "On 15 ordered grain boundaries in 11 conductors, 25 Å of each crystal in the slab changed the resistance by at most 0.5%. Relaxing a region about 10 Å thicker around each of those boundaries changed its resistance by at most 2%. As a second code, SIESTA with TBtrans repeated 200 of our smaller ordered boundaries in PBEsol, on the same structures and by the same formula. Of those, 95 had a guest, and 183 were drawn at random. It gave no result on 2 more. Our DFT code's whole resistance differed from SIESTA's by a median 1.3%, and by at most 20%.", "lab_check": "We found no usable measurement of the resistance of a boundary or fault in such a compound. On elemental metals' clean boundaries this method missed its lab check, as in earlier studies, since real polycrystals resisted up to several times as much.", "doubts": ["Some of these results are doubtful; see the notes after them."], "results": {"r²SCAN": {"specific_resistance_fOhm_m2": 1.16, "conductance_per_fOhm_m2": 0.4482, "perfect_crystal's_ballistic_conductance_per_fOhm_m2": 0.934, "percent_of_channels_reflected": 52.0, "program's_estimate_of_the_k_sum's_error_in_the_conductance_percent": 0.7}, "PBEsol": {"specific_resistance_fOhm_m2": 1.11, "conductance_per_fOhm_m2": 0.4652, "perfect_crystal's_ballistic_conductance_per_fOhm_m2": 0.965, "percent_of_channels_reflected": 51.8, "program's_estimate_of_the_k_sum's_error_in_the_conductance_percent": 0.8}, "LAK": {"specific_resistance_fOhm_m2": 1.18, "conductance_per_fOhm_m2": 0.4399, "perfect_crystal's_ballistic_conductance_per_fOhm_m2": 0.916, "percent_of_channels_reflected": 52.0, "program's_estimate_of_the_k_sum's_error_in_the_conductance_percent": 0.7}}, "range_across_methods_as_percent_of_their_mean": 5.9, "resistivity_that_one_such_boundary_across_a_line_every_10_nm_would_add_uOhm_cm": {"r²SCAN": 11.6, "PBEsol": 11.1, "LAK": 11.8}, "copper_calculated_likewise": {"boundary": "Σ5 (210)[001] symmetric tilt boundary", "specific_resistance_fOhm_m2": {"r²SCAN": 0.142, "PBEsol": 0.14, "LAK": 0.146}, "this_boundary's_over_that": {"r²SCAN": 8.2, "PBEsol": 7.9, "LAK": 8.1}}, "the_boundary": {"about": "In r²SCAN, for the clean boundary in the periodic bicrystal. A bond joins unlike atoms within 3.2 Å. An atom is disturbed if its neighbours lie, as a root mean square, over a tenth of the shortest bond from their places in either grain.", "lattice_constants_A": [6.001, 6.001, 4.8], "energy_J_m2": 0.424, "excess_volume_A3_per_A2": 0.03, "repeat's_area_A2": 55.0, "the_boundary's_plane_is": "a glide plane", "disturbed_atoms_per_nm2": 36.4, "net_bonds_missing_per_nm2": 0.0, "shortest_distances_A": {"bicrystal": {"Al–Al": 2.65, "Al–Cu": 2.43, "Cu–Cu": 2.39}, "bulk": {"Al–Al": 2.7, "Al–Cu": 2.56, "Cu–Cu": 2.4}}}, "its_electrons": {"method": "r²SCAN", "percent_reflected_at_0.15_eV_below_the_Fermi_level_at_it_and_0.15_eV_above": [52, 52, 52], "least_and_most_Bader_charge_e": {"between_the_crystals": {"Al": [0.55, 1.52], "Cu": [-2.39, -1.93]}, "in_the_lower_crystal": {"Cu": -2.12, "Al": 1.06}}}, "structure": {"repeat_in_the_plane_A": [[4.8752, 0.0, 0.0], [1.0316, 11.274, 0.0]], "lower_crystal": {"fills_the_heights_below_A": 3.161, "vectors_A": [[-4.8752, 0.0, 0.0], [-1.0316, -11.274, 0.0], [-2.3627, -3.8707, 1.5726]], "atoms_A": [["Cu", 3.877, 3.955, 3.554], ["Cu", 2.696, 2.02, 4.34], ["Al", 2.621, 7.198, 5.986], ["Al", 5.133, 2.31, 5.054], ["Al", 5.138, 5.37, 5.269], ["Al", 2.616, 4.137, 5.77]]}, "atoms_between_A": [["Al", 2.619, 6.175, 3.47], ["Cu", 3.878, 3.953, 3.549], ["Al", 2.635, 9.23, 3.694], ["Al", 4.983, 7.993, 4.2], ["Cu", 2.698, 2.015, 4.335], ["Al", 4.99, 11.063, 4.423], ["Al", 0.261, 2.297, 5.055], ["Cu", 1.525, 0.072, 5.126], ["Al", 5.141, 5.375, 5.261], ["Al", 2.614, 4.141, 5.754], ["Cu", 1.369, 9.405, 5.898], ["Al", 2.615, 7.182, 5.975], ["Al", 3.804, 9.691, 6.621], ["Cu", 5.055, 7.478, 6.712], ["Al", 2.806, 1.487, 6.821], ["Al", 0.279, 0.236, 7.338], ["Cu", 3.867, 5.547, 7.481], ["Al", 5.149, 3.325, 7.555], ["Al", 1.43, 5.841, 8.2], ["Cu", 2.697, 3.608, 8.243], ["Al", 1.428, 8.896, 8.429], ["Al", 3.789, 7.669, 8.918], ["Cu", 1.568, 1.636, 9.036], ["Al", 3.798, 10.668, 9.119], ["Al", 3.994, 1.917, 9.661], ["Cu", 1.368, 11.004, 9.856], ["Al", 3.955, 5.013, 9.969], ["Al", 1.451, 3.784, 10.451], ["Cu", 5.009, 9.087, 10.694], ["Al", 1.336, 6.824, 10.731], ["Al", 2.535, 9.251, 11.295], ["Cu", 3.77, 7.101, 11.423], ["Al", 1.852, 1.345, 11.545], ["Al", 4.197, 3.005, 12.081], ["Cu", 2.63, 5.116, 12.109], ["Al", 5.511, 11.159, 12.264], ["Al", 4.996, 5.522, 12.96], ["Cu", 3.146, 10.753, 13.116], ["Al", 4.713, 8.642, 13.144], ["Al", 2.367, 6.982, 13.68], ["Cu", 3.255, 1.464, 13.802], ["Al", 2.019, 3.614, 13.929], ["Al", 0.82, 1.187, 14.493], ["Cu", 4.493, 3.45, 14.53], ["Al", 1.967, 9.421, 14.774], ["Al", 4.47, 10.65, 15.255], ["Cu", 0.852, 5.367, 15.368], ["Al", 4.509, 7.554, 15.564], ["Al", 3.283, 5.031, 16.106], ["Cu", 2.084, 7.273, 16.188], ["Al", 3.273, 2.032, 16.307], ["Al", 0.912, 3.259, 16.795], ["Cu", 3.213, 9.245, 16.981], ["Al", 0.914, 0.204, 17.025], ["Al", 5.665, 8.962, 17.669], ["Cu", 4.383, 11.184, 17.743], ["Al", 0.795, 5.872, 17.887], ["Al", 3.321, 7.124, 18.404], ["Cu", 4.539, 1.841, 18.512], ["Al", 3.288, 4.054, 18.603], ["Al", 2.099, 1.545, 19.249], ["Cu", 0.853, 3.768, 19.326], ["Al", 3.13, 9.778, 19.47], ["Al", 5.657, 11.012, 19.963], ["Cu", 2.041, 5.709, 20.099], ["Al", 0.776, 7.934, 20.169], ["Al", 4.474, 5.426, 20.802], ["Cu", 3.214, 7.652, 20.889], ["Al", 4.467, 2.356, 21.024], ["Al", 2.12, 3.593, 21.53], ["Cu", 4.394, 9.59, 21.676], ["Al", 2.103, 0.538, 21.755]], "upper_crystal": {"fills_the_heights_above_A": 22.064, "vectors_A": [[4.8752, 0.0, 0.0], [1.0316, 11.274, 0.0], [2.3627, 3.8707, 1.5726]], "atoms_A": [["Cu", 2.03, 7.319, 16.166], ["Cu", 3.211, 9.254, 16.952], ["Al", 3.286, 4.076, 18.598], ["Al", 0.774, 8.964, 17.666], ["Al", 0.769, 5.904, 17.882], ["Al", 3.291, 7.137, 18.382]]}}, "notes_on_the_results": {"doubts": ["Its disturbed atoms lie in separate layers, or spread over more than 9 Å, so it may include a fault beside the named boundary, and its values are those of the whole."]}, "run_times": ["r²SCAN relaxation between two leads, in our DFT code (126 atoms): 14 s on one H200.", "r²SCAN transmission in our DFT code (186 atoms): 269 s on one H200.", "PBEsol transmission in our DFT code (186 atoms): 194 s on one H200.", "LAK transmission in our DFT code (186 atoms): 382 s on one H200."]}